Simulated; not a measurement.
{"molecule": "CrCp", "what": "How (cyclopentadienyl)chromium ionises, takes up an electron and breaks into ions, in the gas", "formula": "C5H5Cr", "ligands": {"Cp": "cyclopentadienyl"}, "about": "Each species is calculated as one molecule in vacuum, in its lowest form found. Molecules are chosen to fill series, and some have never been made.", "series": ["The ions of MCp, in the gas", "The ions of CrX, in the gas", "Ions by the loss of Cp from MCp, in the gas", "Ions by the loss of X from CrX, in the gas"], "method": {"program": "PySCF 2.15.1, with density fitting. Our own code converges most of its orbitals, by direct minimisation, moves the atoms, and does some of its sums in a faster order.", "structures": "Relaxed in ωB97X-D3(BJ) and def2-TZVP (def2-SVP on C and H past 12 atoms), with core potentials beyond Kr, and with diffuse s and p functions for an anion. Differences of its forces gave the harmonic vibrations. Hirshfeld's charges and spins rest on spherical, spin-restricted Hartree–Fock atoms in their ground configurations, with fractional fillings.", "search": "A neutral's shapes, conformers and spins were searched with the learned potential OrbMol-v2, and then with DFT. Each ion was relaxed in its likely spins, first in def2-SVP, from the neutral's structure, from forms that the potential proposed and, with up to 8 atoms, from stretched and bent ones. It's the lowest form that any start reached, even if its bonds changed. Other isomers weren't searched for, and may lie lower.", "energies": "Differences of single points on those structures, with all electrons and scalar relativity (X2C), in x2c-TZVPPall with diffuse s, p and d functions (on H, x2c-TZVPall with a diffuse s). Each electronic state is the lowest found in ωB97X-D3(BJ), and the other methods start from it. Open shells are unrestricted, and so is a singlet where that was found to lower it. The main method is ωB97M-V, whose VV10 term is added after convergence, and B2GP-PLYP is a double hybrid. Each species has the spin that is lowest in ωB97M-V, unless all three other functionals put another lower. PBE0, and r²SCAN more so, tend to spread a hole or an extra electron too widely, which makes such ions too stable. An anion counts only if it holds its electron, in ωB97M-V and at its own structure, since the energy of one that doesn't depends on the basis.", "CCSD(T)": "On BHandHLYP's determinant of the same state, in x2c-QZVPPall with diffuse s to f functions (on H, x2c-TZVPPall with diffuse s and p). The empty orbitals are cut to the natural ones with fillings over about 10⁻⁴, and MP2 adds the rest. The valence is correlated, with the outer core of groups 1 to 12 and the filled d shell of groups 13 and 14. It isn't extrapolated to a complete basis.", "shared_terms": "Every method's value includes the same spin–orbit shift, from two-component X2C with Boettger's screening, in a split-valence basis, with 30% exact and 70% non-collinear Slater exchange, whose spin part is scaled where a transition metal's spin would otherwise change. In tests that scaling itself lowered a state by up to 0.14 eV (2% of an ionisation energy), and which states had it isn't recorded. The shift can also miss much of a degenerate level's lowering, which matters most in small radicals of heavy metals. Adiabatic values and thresholds are for 0 K, with the same unscaled zero-point energies. Vertical ones have none. An affinity is positive where the anion lies below the neutral.", "neutrals_whose_search_was_refined_in_PBE0-D3(BJ)_in_dft": ["CrCp", "Cp"]}, "checks_against_measurements": ["On 24 measured vertical ionisation energies of transition metals' compounds (d⁰ and d¹⁰ halides and oxides, metallocenes and two carbonyls), ωB97M-V is off by a mean of 0.22 eV (2.3%), which passes the limit of 5% that was set beforehand, as do its trends. Its mean signed error is -0.7%, and its largest is 0.64 eV. Its differences between related molecules are 32% off, and 27 of the 30 that are clearly not zero have the right sign. The other methods' mean errors are PBE0-D3(BJ) 3.5% on 24, r²SCAN-D4 4.2% on 24, B2GP-PLYP-D3(BJ) 4.2% on 24, CCSD(T) 1.6% on 16.", "On 23 measured adiabatic ionisation energies of transition metals' compounds (small oxides, carbonyls, Cp compounds and three monofluorides), ωB97M-V is off by a mean of 0.22 eV (2.9%), which passes the limit of 5% that was set beforehand, as do its trends. Its mean signed error is -1.8%, and its largest is 0.68 eV. Its differences between related molecules are 16% off, and 37 of the 38 that are clearly not zero have the right sign. The other methods' mean errors are PBE0-D3(BJ) 2.4% on 23, r²SCAN-D4 2.7% on 23, B2GP-PLYP-D3(BJ) 7.1% on 23, CCSD(T) 1.7% on 14.", "On 36 measured adiabatic electron affinities of transition metals' compounds (mostly oxides and carbonyls, with only two halides), ωB97M-V is off by a mean of 0.20 eV (9.8%), which passes the limit of 12% that was set beforehand, as do its trends. Its mean signed error is -5.6%, and its largest is 0.82 eV. Its differences between related molecules are 32% off, and 71 of the 72 that are clearly not zero have the right sign. The other methods' mean errors are PBE0-D3(BJ) 9.5% on 36, r²SCAN-D4 10.7% on 36, B2GP-PLYP-D3(BJ) 18.5% on 36, CCSD(T) 4.9% on 30.", "On 14 measured vertical detachment energies (two thirds of them of metal halides' closed-shell anions), ωB97M-V is off by a mean of 0.13 eV (2.7%), but that is too few to judge. It gave no value for 1 more. Its mean signed error is -2.0%, and its largest is 0.22 eV. Its differences between related molecules are 17% off, and 5 of the 5 that are clearly not zero have the right sign. The other methods' mean errors are PBE0-D3(BJ) 11.1% on 14, r²SCAN-D4 15.0% on 14, B2GP-PLYP-D3(BJ) 5.4% on 14, CCSD(T) 1.2% on 14.", "On 16 measured thresholds of dissociative ionisation (of halomethanes, three hydrides and three carbonyls), ωB97M-V is off by a mean of 0.25 eV (2.1%), which passes the limit of 3% that was set beforehand, as do its trends. It had no case like this one, so this counts as unchecked.", "Vertical affinities and the other thresholds have no check of their own."], "check_of_the_search": "120 of these molecules, of up to 25 atoms, were drawn at random and calculated again from other starts, with twice the search. Of 63 main-group ones, 59 kept their ionisation energies and adiabatic affinity within 0.05 eV (about 0.5% of an ionisation energy), and in 1 a value changed by over 0.2 eV or only one search found the ion. Of 57 with a transition metal, 54 kept their ionisation energies and adiabatic affinity within 0.05 eV (about 0.5% of an ionisation energy), and in none a value changed by over 0.2 eV or only one search found the ion.", "check_in_a_second_code": "Psi4 1.11 repeated ωB97M-V's single points for 56 small molecules drawn at random, from its own first guess and with no search for the electronic state. Of 99 adiabatic ionisation energies and affinities, 88 agree within 0.02 eV (about 0.2% of an ionisation energy, or 1% of an affinity), and 9 differ by over 0.1 eV. In 8 of those Psi4's total energies are the higher, as they would be if it stopped in a higher state. The median difference is 0.3 meV. ", "ionisation": {"vertical_ionisation_energy": {"eV": {"ωB97M-V": 6.41, "PBE0-D3(BJ)": 6.39, "r²SCAN-D4": 6.42, "B2GP-PLYP-D3(BJ)": 6.44, "CCSD(T)": 6.42}, "agreement": "They agree on its sign, and span 0.05 eV (1% of ωB97M-V's).", "of_which_eV": {"spin–orbit": 0.01}}, "adiabatic_ionisation_energy": {"eV": {"ωB97M-V": 6.26, "PBE0-D3(BJ)": 6.25, "r²SCAN-D4": 6.28, "B2GP-PLYP-D3(BJ)": 6.31, "CCSD(T)": 6.22}, "agreement": "They agree on its sign, and span 0.09 eV (1% of ωB97M-V's).", "of_which_eV": {"zero-point": 0.0, "spin–orbit": 0.01}}, "the_ion's_relaxation_from_the_neutral's_structure_in_ωB97M-V_eV": -0.15, "the_orbital_that_is_emptied_in_ωB97M-V": {"percent_on": {"Cr 3d": 55, "C 2p": 42}, "rms_radius_Å": 1.7, "without_that_electron_it_is_a": "quintet"}}, "attachment": {"vertical_electron_affinity": {"eV": {"ωB97M-V": 0.72, "PBE0-D3(BJ)": 0.86, "r²SCAN-D4": 1.06, "B2GP-PLYP-D3(BJ)": 0.78, "CCSD(T)": 0.94}, "agreement": "They agree on its sign, and span 0.34 eV (47% of ωB97M-V's).", "of_which_eV": {"spin–orbit": -0.01}}, "adiabatic_electron_affinity": {"eV": {"ωB97M-V": 0.79, "PBE0-D3(BJ)": 0.94, "r²SCAN-D4": 1.11, "B2GP-PLYP-D3(BJ)": 0.87, "CCSD(T)": 0.97}, "agreement": "They agree on its sign, and span 0.32 eV (41% of ωB97M-V's).", "of_which_eV": {"zero-point": 0.03, "spin–orbit": -0.01}}, "anion's_vertical_detachment_energy": {"eV": {"ωB97M-V": 0.91, "PBE0-D3(BJ)": 1.06, "r²SCAN-D4": 1.26, "B2GP-PLYP-D3(BJ)": 0.97, "CCSD(T)": 1.12}, "agreement": "They agree on its sign, and span 0.35 eV (38% of ωB97M-V's).", "of_which_eV": {"spin–orbit": -0.01}}, "the_ion's_relaxation_from_the_neutral's_structure_in_ωB97M-V_eV": -0.04, "the_extra_electron's_orbital_in_the_relaxed_anion_in_ωB97M-V": {"percent_on": {"Cr 4s": 77, "Cr 3d": 9, "beyond the free atoms' filled and partly filled shells": 10}, "rms_radius_Å": 2.4, "without_that_electron_it_is_a": "sextet"}}, "breaking": {"a_threshold_is": "The least energy that an electron has to bring, for two parts at rest in their lowest forms. An ion can appear later than that, since no barrier or rate of breaking is calculated, and attachment happens only at the molecule's resonances, which aren't calculated either. A negative threshold means that the step gives out energy. To break a bond into neutrals or an ion pair, an electron usually has to excite the molecule first, which can take several eV more than the energy given. Only the breaks that are listed were calculated, and another, such as one within a ligand or the loss of H2 or HX, may need less.", "breaks": [{"parts": [{"species": "Cr", "name": "chromium atom", "spins": {"Cr": "septet", "Cr⁺": "sextet", "Cr⁻": "sextet"}, "in_ωB97M-V_eV": {"adiabatic ionisation energy": 6.77, "adiabatic electron affinity": 0.56}}, {"species": "Cp", "name": "cyclopentadienyl radical", "spins": {"Cp": "doublet", "Cp⁺": "triplet", "Cp⁻": "singlet"}, "in_ωB97M-V_eV": {"adiabatic ionisation energy": 8.32, "adiabatic electron affinity": 1.78}}], "thresholds": [{"bond dissociation energy at 0 K": "CrCp → Cr + Cp", "eV": {"ωB97M-V": 2.51, "PBE0-D3(BJ)": 2.27, "r²SCAN-D4": 2.22, "B2GP-PLYP-D3(BJ)": 2.52, "CCSD(T)": 2.63}, "agreement": "They agree on its sign, and span 0.41 eV (16% of ωB97M-V's).", "of_which_eV": {"zero-point": -0.12, "spin–orbit": 0.01}}, {"dissociative ionisation": "e⁻ + CrCp → Cr⁺ + Cp + 2 e⁻", "eV": {"ωB97M-V": 9.27, "PBE0-D3(BJ)": 9.33, "r²SCAN-D4": 9.59, "B2GP-PLYP-D3(BJ)": 9.28, "CCSD(T)": 9.41}, "agreement": "They agree on its sign, and span 0.32 eV (3% of ωB97M-V's).", "of_which_eV": {"zero-point": -0.12, "spin–orbit": 0.01}, "dissociation_energy_of_CrCp⁺_into_these_in_ωB97M-V_eV": 3.01}, {"dissociative ionisation": "e⁻ + CrCp → Cr + Cp⁺ + 2 e⁻", "eV": {"ωB97M-V": 10.82, "PBE0-D3(BJ)": 10.51, "r²SCAN-D4": 10.42, "B2GP-PLYP-D3(BJ)": 10.7, "CCSD(T)": 11.02}, "agreement": "They agree on its sign, and span 0.60 eV (6% of ωB97M-V's).", "of_which_eV": {"zero-point": -0.04, "spin–orbit": 0.01}, "dissociation_energy_of_CrCp⁺_into_these_in_ωB97M-V_eV": 4.56}, {"dissociative attachment": "e⁻ + CrCp → Cr⁻ + Cp", "eV": {"ωB97M-V": 1.94, "PBE0-D3(BJ)": 1.95, "r²SCAN-D4": 1.9, "B2GP-PLYP-D3(BJ)": 2.05, "CCSD(T)": 2.0}, "agreement": "They agree on its sign, and span 0.15 eV (8% of ωB97M-V's).", "of_which_eV": {"zero-point": -0.12, "spin–orbit": 0.01}, "dissociation_energy_of_CrCp⁻_into_these_in_ωB97M-V_eV": 2.74}, {"dissociative attachment": "e⁻ + CrCp → Cr + Cp⁻", "eV": {"ωB97M-V": 0.72, "PBE0-D3(BJ)": 0.54, "r²SCAN-D4": 0.54, "B2GP-PLYP-D3(BJ)": 0.68, "CCSD(T)": 0.82}, "agreement": "They agree on its sign, and span 0.28 eV (39% of ωB97M-V's).", "of_which_eV": {"zero-point": -0.12, "spin–orbit": 0.01}, "dissociation_energy_of_CrCp⁻_into_these_in_ωB97M-V_eV": 1.52}, {"ion pair": "e⁻ + CrCp → Cr⁺ + Cp⁻ + e⁻", "eV": {"ωB97M-V": 7.49, "PBE0-D3(BJ)": 7.6, "r²SCAN-D4": 7.9, "B2GP-PLYP-D3(BJ)": 7.45, "CCSD(T)": 7.6}, "agreement": "They agree on its sign, and span 0.45 eV (6% of ωB97M-V's).", "of_which_eV": {"zero-point": -0.12, "spin–orbit": 0.01}}]}], "notes": ["In ωB97M-V the lowest dissociative ionisation here is e⁻ + CrCp → Cr⁺ + Cp + 2 e⁻, at 9.27 eV. It's the lowest in the other methods too.", "In ωB97M-V the lowest dissociative attachment here is e⁻ + CrCp → Cr + Cp⁻, at 0.72 eV. It's the lowest in the other methods too."]}, "structures": [{"species": "CrCp", "spin": "sextet", "⟨S²⟩_in_ωB97M-V": 8.76, "in_ωB97X-D3(BJ)": {"parts": [{"part": "Cr", "count": 1, "Hirshfeld_charge_e": 0.36, "Hirshfeld_spin": 4.72}, {"part": "Cp", "count": 1, "distances_Å": {"Cr–C": [2.347, 2.348, 2.349, 2.349, 2.349]}, "Hirshfeld_charge_e": -0.37, "Hirshfeld_spin": 0.28}], "zero_point_energy_eV": 2.258, "atoms_Å": "Cr 0.000 0.000 0.000; C 0.248 1.616 -1.687; C -0.896 1.964 -0.922; C -0.466 2.266 0.397; C 0.943 2.104 0.447; C 1.385 1.702 -0.841; H 0.257 1.364 -2.738; H -1.911 2.025 -1.289; H -1.097 2.596 1.210; H 1.573 2.289 1.305; H 2.410 1.527 -1.135"}}, {"species": "CrCp⁺", "spin": "quintet", "⟨S²⟩_in_ωB97M-V": 6.1, "spins_relaxed": ["singlet", "triplet", "quintet", "septet"], "starts_relaxed": {"by the learned potential": 36, "by DFT": 6}, "in_ωB97X-D3(BJ)": {"parts": [{"part": "Cr", "count": 1, "Hirshfeld_charge_e": 0.84, "Hirshfeld_spin": 3.95}, {"part": "Cp", "count": 1, "distances_Å": {"Cr–C": [2.205, 2.23, 2.25, 2.268, 2.268]}, "Hirshfeld_charge_e": 0.16, "Hirshfeld_spin": 0.05}], "zero_point_energy_eV": 2.259, "atoms_Å": "Cr 0.000 0.000 0.000; C 1.229 1.898 0.181; C 1.110 1.488 -1.189; C -0.254 1.603 -1.585; C -0.988 1.950 -0.438; C -0.061 2.152 0.655; H 2.149 1.960 0.746; H 1.932 1.207 -1.834; H -0.651 1.408 -2.571; H -2.060 2.086 -0.381; H -0.331 2.457 1.657"}}, {"species": "CrCp⁻", "spin": "septet", "⟨S²⟩_in_ωB97M-V": 12.01, "spins_relaxed": ["singlet", "triplet", "quintet", "septet"], "electronic_energies_of_other_low_spins_over_this_one_eV": {"quintet": {"ωB97M-V": 0.31, "PBE0-D3(BJ)": 0.58, "r²SCAN-D4": 0.73, "B2GP-PLYP-D3(BJ)": 0.48, "note": "This is a mixture of spins (⟨S²⟩ is 6.85 in ωB97M-V), so the pure quintet's gap may differ much."}}, "starts_relaxed": {"by the learned potential": 36, "by DFT": 6}, "in_ωB97X-D3(BJ)": {"parts": [{"part": "Cr", "count": 1, "Hirshfeld_charge_e": -0.37, "Hirshfeld_spin": 5.66}, {"part": "Cp", "count": 1, "distances_Å": {"Cr–C": [2.497, 2.497, 2.498, 2.498, 2.498]}, "Hirshfeld_charge_e": -0.63, "Hirshfeld_spin": 0.34}], "zero_point_energy_eV": 2.224, "atoms_Å": "Cr 0.000 0.000 0.000; C -0.494 1.327 -2.058; C -1.672 1.350 -1.270; C -2.184 0.030 -1.210; C -1.322 -0.809 -1.959; C -0.277 -0.007 -2.483; H 0.130 2.179 -2.294; H -2.102 2.222 -0.794; H -3.079 -0.282 -0.686; H -1.438 -1.875 -2.101; H 0.543 -0.353 -3.098"}}], "run_times": ["ωB97X-D3(BJ) relaxations of a neutral species, with its vibrations, and its single points in four functionals and with spin–orbit coupling, and its ions at that structure, its Hartree–Fock orbitals and its dipole in small fields, in PySCF (11 atoms): 972 s on 8 vCPUs (AMD EPYC).", "CCSD(T) in a quadruple-zeta basis, in PySCF, 6 runs (11 atoms): 933 to 2,844 s each on 16 vCPUs (AMD EPYC).", "search over the ions' shapes, conformers and spins, with the learned potential OrbMol-v2, 2 runs (10 to 11 atoms): 28 to 58 s each on 4 vCPUs (AMD EPYC, Intel Xeon).", "ωB97X-D3(BJ) relaxations of a cation, with its vibrations, and its single points in four functionals and with spin–orbit coupling, in PySCF (11 atoms): 617 s on 8 vCPUs (AMD EPYC).", "ωB97X-D3(BJ) relaxations of an anion, with its vibrations, and its single points in four functionals and with spin–orbit coupling, in PySCF (11 atoms): 1,288 s on 8 vCPUs (Intel Xeon).", "ωB97X-D3(BJ) relaxations of a neutral species, with its vibrations, and its single points in four functionals and with spin–orbit coupling, and its ions at that structure, its Hartree–Fock orbitals and its dipole in small fields, in PySCF, 2 runs (1 to 10 atoms): 39 to 519 s each on 4 vCPUs (AMD EPYC).", "CCSD(T) in a quadruple-zeta basis, in PySCF, 3 runs (1 atoms): 13 to 25 s each on 4 vCPUs (AMD EPYC).", "ωB97X-D3(BJ) relaxations of a cation, with its vibrations, and its single points in four functionals and with spin–orbit coupling, in PySCF, 2 runs (1 to 10 atoms): 21 to 537 s each on 4 vCPUs (AMD EPYC).", "ωB97X-D3(BJ) relaxations of an anion, with its vibrations, and its single points in four functionals and with spin–orbit coupling, in PySCF, 2 runs (1 to 10 atoms): 44 to 441 s each on 4 vCPUs (AMD EPYC).", "CCSD(T) in a quadruple-zeta basis, in PySCF, 3 runs (10 atoms): 145 to 487 s each on 8 vCPUs (AMD EPYC, Intel Xeon)."]}